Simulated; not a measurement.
{"property": "core-level binding energies and their shifts (XPS)", "surface": "4H-SiC(0001), with one OH on each top Si atom", "species": "AlMe3 (trimethylaluminium), adsorbed whole. Its Al is bonded to 1 O of the surface.", "structure_from": "r²SCAN+rVV10 in our DFT code relaxed it, after a search with a learned potential. It's the lowest structure found in which the adsorbate stays whole, and its reactions, which may lead lower, weren't searched for. In that functional it lies at -0.83 eV from the clean slab and the free adsorbate.", "series": ["Core levels after adsorption of the methylaluminium chlorides on 4H-SiC(0001), with one OH on each top Si atom, changing the number of Cl", "Core levels after adsorption of compounds of Al on 4H-SiC(0001), with one OH on each top Si atom, changing the ligands", "Core levels after adsorption of the compounds MMe3 on 4H-SiC(0001), with one OH on each top Si atom, changing the central atom M", "Core levels after adsorption of AlMe3 on hydroxylated (0001) faces of semiconductors, changing the compound"], "slab": "The slab was cut from the bulk crystal, with 4 bilayers and an H-capped back. The lowest bilayer and its H are held. The best arrangements from annealing with the learned potential PET-MAD-S were at most 0.01 eV lower in DFT. Here its cell has 51 C, 48 Si, 33 H, 12 O and Al in all, on 0.98 nm², which makes 1.02 of the added species per nm². The full, ordered layer is an idealised ending. It ends on a hexagonally stacked bilayer, which is one of this polytype's two sorts of terrace.", "definition": "A binding energy is the energy that takes one electron out of that atom's core shell, with the other electrons relaxed and the nuclei held, as in the main line of an X-ray photoelectron spectrum (XPS). It counts from the clean face's vacuum level, with the substrate's own lines held where they are on the clean face, as spectra are aligned in practice. A measured spectrum counts from the sample's Fermi level, and so lies several eV lower, so it's the distances between the lines here, the substrate's included, that compare with one. A shift is this line less the other, so that a positive one is a higher binding energy. Its initial-state part is the change in the depth of the shell's Kohn–Sham level without a hole, and its final-state part is the rest, which is negative where the hole is better screened. Satellites, multiplets and vibrations are left out.", "method": "Plane-wave PAW DFT in VASP 6.6.1, in r²SCAN, HSE06 and PBEsol, all on that one structure, with a cutoff of 450 eV, real-space projectors, Gaussian smearing of 0.05 eV, the Γ point, and the Coulomb kernel cut off across the vacuum. The PAW files are C, Si_GW, H, O and Al_GW. Each energy is the difference of two self-consistent total energies, with and without the hole (ΔSCF). The hole is spherical and has no spin, and the rest of the core is frozen. The runs have no spin. The electron leaves the slab. Our own classical correction turns the thin slab, with a hole in every cell, into a thick solid with one hole. It treats the hole as a charge in a layered dielectric (after Komsa and Pasquarello, Phys. Rev. Lett. 110, 095505, 2013), whose permittivity is the slab's own answer to a field in r²SCAN. With a hole the bands' fillings are held, with few or no empty bands, so VASP's warnings of too few bands and of their order are expected. The energy is minimised until a step gains under 3 meV, or for at most 16 steps (twice, if those still gain over 30), in PBEsol from the ground state's orbitals, and then in each other functional from the last one's. That aims at the state which grows out of the ground state, though where the hole pulls an empty level down, electrons can drift into it. Charges are Bader's, from critic2, and count the hole's own. They're only a rough guide to a shift, since a hole makes its atom's basin swell, and the border between two atoms of one element moves easily. So a species' gain of Bader electrons overstates what the hole draws from the slab, most of all where its atom is bonded to the surface. A bond here is a distance within about 0.4 Å of the sum of two covalent radii.", "scale": "The calculation gives only differences, so each functional is made to match one measured line of each element, which no shift depends on: Al 2p3/2 at 72.7 eV from the Fermi level in aluminium (as given by Preobrajenski et al., 2021), with HSE06 made to match r²SCAN on AlCl3 gas instead; C 1s at 290.84 eV in CH4 gas (as given by Wang and Chong, 2025); O 1s at 539.9 eV in H2O gas (as given by Ozaki et al., 2016); Si 2p3/2 at 107.1 eV in SiH4 gas (our estimate from the 107.3 eV that Ozaki et al., 2016 give for Si 2p, which we take for the doublet's centre). ", "known_errors": "Our lab check was on bare and ended faces of Si, Ge, diamond and SiC, small organic molecules on Si and Ge, and bare III–V faces. r²SCAN missed 31 measured shifts between two lines of one element in one sample by 0.12 eV on average, or 25% of their mean size (HSE06 by 0.12 eV and PBEsol by 0.14 eV), and by 0.6 at most, and had the right sign in 24 of the 25 of 0.2 eV or more. It missed 6 distances between lines of unlike elements by 0.17 eV on average, or 0.06% (HSE06 by 0.16 eV and PBEsol by 0.24 eV), and by 0.3 at most. In a change of those from one species or surface to another it missed by 0.23 eV, or 25% of the changes' mean size. That met our own marks. It had no case like this one, with such a species on this sort of substrate, so these values' errors may be larger. The scale of Al is set in a metallic crystal, and carries over to other materials less well. On such scales r²SCAN's binding energies of gases were off from measurements by -0.1 to +0.1 eV for Sn, -1.2 to -0.3 eV for Ti, -1.1 to -0.3 eV for Cr, +0.3 to +0.4 eV for Fe and +0.2 to +0.9 eV for Co (at most 0.3%), and no other element was tested. A distance between such a line and another element's has that error too, and shifts between like compounds should be surer. On the molecules by which we chose the PAW files, r²SCAN's shifts differed on average from those of all-electron PySCF, whose whole core relaxes, by 0.15 eV for Al (6%; 6 molecules; 0.09 eV in the final-state part alone), 0.05 eV for C (1%; 10 molecules; 0.03 eV in the final-state part alone), 0.03 eV for O (2%; 8 molecules; 0.05 eV in the final-state part alone) and 0.18 eV for Si (7%; 6 molecules; 0.11 eV in the final-state part alone). In tests on a few insulators and semiconductors, a line moved by 0.03 eV on average and 0.16 at most with the holes twice as far apart, at the same coverage (21 holes, in PBEsol); by 0.03 eV on average and 0.10 at most with a thicker slab (9 holes, in PBEsol); by 0.01 eV on average and 0.08 at most with a finer k-mesh (15 holes, in PBEsol); by 0.03 eV on average and 0.13 at most with a cutoff of 600 eV and exact projectors (9 holes, in r²SCAN). Between our thin slabs of one compound, the distance of the substrate's own lines from each other varies by up to about 0.4 eV (0.7 in SrTiO₃). No shift of a surface species from a free molecule was checked against measurements, and such a one also has the error of the face's vacuum level. The lines are for this coverage, and include the field of the species in the other cells. In three PBEsol tests outside metals, a quarter of the coverage moved a line by 0.14 to 0.37 eV, or 14 to 27% of the species' change to the vacuum level. A line also depends on its structure: bonds 0.02 Å shorter moved one molecule's Hf 4f by 0.22 eV.", "substrate": {"about": "Its own lines are of a hole on one atom near the clean slab's middle, which is only 6 Å under its outermost atoms, moved by their initial-state shifts to the mean of that element's atoms there.", "binding_energy_eV": {"Si 2p3/2": {"r²SCAN": 105.33, "HSE06": 105.47, "PBEsol": 105.29}, "C 1s": {"r²SCAN": 287.65, "HSE06": 287.85, "PBEsol": 287.87}}, "electronic_permittivity_in_the_slab's_middle_in_r²SCAN": 6.6, "change_of_the_vacuum_level_from_the_clean_face's_in_r²SCAN_eV": 0.72}, "lines": [{"line": "Al 2p3/2", "atom": "Al1", "which_is": "Al in AlMe3, bonded to 3 C, and to O of the surface", "atoms_like_it_with_itself": 1, "bond_lengths_ang": {"C": [1.97, 1.97, 1.98], "surface O": [2.06]}, "height_over_the_clean_face's_outermost_heavy_atom_ang": 2.1, "binding_energy_eV": {"r²SCAN": 77.19, "HSE06": 77.14, "PBEsol": 77.11}, "shifts": [{"from": "free AlMe3's Al bonded to 3 C", "eV": {"r²SCAN": -2.15, "HSE06": -2.17, "PBEsol": -2.2}, "initial-state_part_in_r²SCAN_eV": -0.84, "final-state_part_in_r²SCAN_eV": -1.31}], "in_r²SCAN": {"bader_charge_without_and_with_the_hole_e": [2.31, 2.38], "species'_gain_of_bader_electrons_with_the_hole": 0.14, "correction_for_the_hole's_images_already_included_eV": 3.92}}, {"line": "C 1s", "atom": "C2", "which_is": "C in AlMe3, bonded to 3 H and Al", "atoms_like_it_with_itself": 3, "bond_lengths_ang": {"H": [1.09, 1.09, 1.1], "Al": [1.97]}, "height_over_the_clean_face's_outermost_heavy_atom_ang": 2.7, "binding_energy_eV": {"r²SCAN": 287.59, "HSE06": 287.62, "PBEsol": 287.69}, "shifts": [{"from": "the substrate's own line", "eV": {"r²SCAN": -0.06, "HSE06": -0.23, "PBEsol": -0.17}, "initial-state_part_in_r²SCAN_eV": -1.79, "final-state_part_in_r²SCAN_eV": 1.73}, {"from": "free AlMe3's C bonded to 3 H and Al", "eV": {"r²SCAN": -1.86, "HSE06": -1.86, "PBEsol": -1.85}, "initial-state_part_in_r²SCAN_eV": -0.72, "final-state_part_in_r²SCAN_eV": -1.14}], "in_r²SCAN": {"bader_charge_without_and_with_the_hole_e": [-0.67, -1.34], "species'_gain_of_bader_electrons_with_the_hole": 0.07, "range_of_the_like_atoms'_initial-state_shifts_from_this_one_eV": [-0.24, 0.11], "correction_for_the_hole's_images_already_included_eV": 4.0}}, {"line": "O 1s", "atom": "O3", "which_is": "surface O bonded to H and Si, and to Al of the species", "atoms_like_it_with_itself": 1, "bond_lengths_ang": {"H": [1.0], "Si": [1.71], "species Al": [2.06]}, "hydrogen_bonds": ["donated to O, 1.77 Å from the H"], "height_over_the_clean_face's_outermost_heavy_atom_ang": 0.1, "binding_energy_eV": {"r²SCAN": 537.34, "HSE06": 537.31, "PBEsol": 537.22}, "in_r²SCAN": {"bader_charge_without_and_with_the_hole_e": [-1.57, null], "correction_for_the_hole's_images_already_included_eV": 3.49}}], "agreement_of_the_functionals": {"shifts_whose_sign_they_agree_on": 2, "shifts_whose_sign_they_disagree_on": 0, "other_shifts_within_0.1_eV_of_zero_in_one_or_more": 1, "their_mean_span": "0.08 eV, or 6% of the shifts' mean size"}, "clean_face's_top_atoms'_binding_energies_in_r²SCAN_eV": ["O bonded to H and Si, 0.0 Å deep: 536.83", "C bonded to 4 Si, 2.3 Å deep: 287.61"], "structure": {"about": "In Å, with z along the outward normal. The atoms with lines are numbered, and the rest of the species and the slab's nearest atoms follow.", "cell_ang": [[10.652, 0.0, 0.0], [-5.326, 9.225, 0.0], [0.0, 0.0, 25.0]], "atoms": ["Al1 0.00 0.00 0.00", "C2 0.41 -1.84 0.59", "O3 -0.40 0.19 -2.01", "C -1.77 0.60 0.63", "H -2.01 1.65 0.43", "H -1.77 0.49 1.72", "H -2.60 -0.01 0.27", "H -0.42 -2.54 0.51", "H 0.57 -1.70 1.67", "H 1.31 -2.36 0.24", "C 1.43 1.27 0.53", "H 2.47 0.94 0.45", "H 1.37 2.31 0.20", "H 1.23 1.31 1.61", "H -1.27 0.64 -1.83", "Si -0.29 0.07 -3.71", "H 1.75 -1.96 -1.60", "H 1.91 1.46 -1.45", "H -0.93 -2.68 -1.61", "H -3.55 1.16 -1.62", "O 2.63 1.57 -2.10", "O -2.79 1.51 -2.11", "O -0.13 -2.95 -2.10", "O 2.51 -1.56 -2.07", "H 1.69 4.32 -1.64", "O -2.85 -1.56 -2.08", "C -1.16 1.61 -4.33", "H 4.39 0.53 -1.66", "O -0.15 3.21 -2.08", "H -3.65 -1.90 -1.66", "C -1.17 -1.46 -4.33", "C 1.49 0.05 -4.29", "H -0.95 3.53 -1.63", "H -3.64 4.28 -1.65", "Si -2.94 1.58 -3.75", "Si -0.27 3.16 -3.72", "O 2.50 4.61 -2.08", "O -2.82 4.58 -2.08"]}, "run_times": ["the ground state of a slab in VASP, in PBEsol and then r²SCAN and then HSE06, with its answer to a field (145 atoms): 1,039 s on 16 vCPUs (Intel Xeon).", "a core hole of a slab in VASP, in PBEsol and then r²SCAN and then HSE06, 3 runs (145 atoms): 592 to 783 s each on 16 vCPUs (AMD EPYC, Intel Xeon)."]}